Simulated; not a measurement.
{"formula": "CeTaO4Br", "space_group": "C2/m", "property": "relaxed structure and formation energy", "method": {"name": "r²SCAN", "program": "dft", "known_error": "On oxides and halides in our tests, it missed measured formation enthalpies by 0.07 eV per atom and volumes by 1% on average. Its competing phases and elements may have used any of our builds. Put on one zero, their energies agreed within 0.13 meV per atom in nine of ten, but about one magnetic run in fifty ended in another state."}, "notes": ["A learned potential took the relaxation's first steps, and DFT finished it. No distortion of lower symmetry was looked for, except any that an order of spins or orbitals brings, so the crystal may be unstable against one.", "The values with spin–orbit coupling rest on a further run, with no atom moved. All the others leave it out.", "The hull is built from a list of measured and predicted phases of these elements, in the same method. Most of those were relaxed by a learned potential and then loosely by DFT, which in a few left the potential's cell as it was.", "In our tests the cohesive energies of 22 transition metals missed by 0.4 eV per atom on average, and a compound carries its elements' errors in proportion.", "A label such as O1 counts that element's sites, in the structure's order.", "Our list of phases has no other structure of this formula, so none was compared.", "With spin–orbit coupling a gap in r²SCAN is usually too narrow, so it needn't be nearer the real one than the gap without."], "values": {"formation_energy_eV_per_atom": -2.976, "energy_above_hull_meV_per_atom": 89, "cohesive_energy_eV_per_atom": 6.49, "band_gap_eV": 0.77, "gap_is_direct": false, "least_direct_gap_eV": 0.82, "density_g_per_cm3": 6.01, "volume_Å3_per_atom": 18.35, "magnetic_order": "none", "formation_energy_with_spin_orbit_eV_per_atom": -2.976, "band_gap_with_spin_orbit_eV": 0.67, "least_direct_gap_with_spin_orbit_eV": 0.7, "dimensions_of_bonding": 3, "is_polar": false, "nearest_neighbours_Å": {"Ta–O": 1.84, "Ce–O": 2.19, "Ce–Br": 3.0}, "neighbours": {"Ce": "6 O (4 at 2.19 to 2.24 and 2 at 2.75 Å) and 2 Br at 3.00 and 3.04 Å [CeO₆Br₂ triangular dodecahedron]", "Ta": "5 O (4 at 1.84 to 1.88 and 1 at 2.45 Å)", "O1": "1 Ta at 1.84 Å and 1 Ce at 2.19 Å", "O2": "2 Ta at 1.88 and 2.45 Å and 1 Ce at 2.24 Å", "O3": "1 Ta at 1.87 Å and 2 Ce at 2.23 and 2.75 Å", "Br": "2 Ce at 3.00 and 3.04 Å (111° apart)"}, "shortest_distances_of_other_pairs_Å": {"Ce–Ta": 3.39, "Ta–Ta": 3.48}, "lowest_mixture_of_other_formulas": [{"formula": "Ta2O5", "space_group": "C2/c", "share_of_atoms": 0.5, "formation_energy_eV_per_atom": -3.09, "structure_is_by_analogy": true}, {"formula": "CeOBr2", "space_group": "P2_1/m", "share_of_atoms": 0.286, "formation_energy_eV_per_atom": -2.531, "structure_is_by_analogy": true}, {"formula": "CeO2", "space_group": "Fm-3m", "share_of_atoms": 0.214, "formation_energy_eV_per_atom": -3.718, "structure_is_from": "the Materials Project"}], "energy_above_that_mixture_meV_per_atom": 89}, "structure": {"cell": {"a": 11.017, "b": 7.24, "c": 6.875, "beta": 110.42}, "sites": [["Ce", "4i", 0.2405, 0, 0.1387], ["Ta", "4i", 0.3734, 0, 0.762], ["O", "4i", 0.3245, 0, 0.4779], ["O", "4i", 0.4445, 0, 0.1419], ["O", "8j", 0.2123, 0.3025, 0.1683], ["Br", "4i", -0.0004, 0, 0.7503]], "relaxed_in": "r²SCAN", "before_relaxation": {"source": "a calculated one from the Alexandria database", "space_group": "C2/m", "cell": {"a": 11.051, "b": 7.339, "c": 6.96, "beta": 110.27}, "sites": [["Ce", "4i", 0.24, 0, 0.1446], ["Ta", "4i", 0.3732, 0, 0.7636], ["O", "4i", 0.324, 0, 0.48], ["O", "4i", 0.4434, 0, 0.1421], ["O", "8j", 0.2114, 0.3002, 0.17], ["Br", "4i", 0.0023, 0, 0.7535]]}}, "notes_on_the_results": {"notes": ["Through its 6 O and 2 Br, Ce shares a face with 1 Ta, edges with 3 Ce, and corners with 4 Ta. Through its 5 O, Ta shares a face with 1 Ce, an edge with 1 Ta, and corners with 4 Ce.", "The formation energy is relative to fcc Ce, bcc Ta, O₂ molecules and solid Br₂.", "No lower state came from starting with parallel or opposed spins.", "The band gap is indirect, from Γ to the zone-boundary point k = (0, 0, 0.5). The least direct gap lies at the zone-boundary point k = (1, 0, 0). Here k is in the reciprocal axes of the conventional cell.", "At its size, the gap in r²SCAN is typically 20 to 40% too narrow, by our tests, and can be under half the real one."]}, "run_times": {"relaxation_and_ground_state": ["The learned potential PET-MAD, first guess at the structure, which DFT may not use (14 atoms): 12 s on 4 vCPUs (AMD EPYC).", "r²SCAN single point, 4 runs (14 atoms, 48 k-points): from 4 s (light settings) to 15 s (spin-polarised) on 4 vCPUs, summing to 34 s.", "r²SCAN single point, 2 runs (14 atoms): 8 s (192 k-points) and 8 s (175 k-points) on 16 vCPUs.", "r²SCAN relaxation (14 atoms, 75 k-points, 8 steps): 10 s on 16 vCPUs (Intel Xeon).", "r²SCAN single point with band energies, 2 runs (14 atoms, 105 k-points): 5 s (bands at 36 k-points) and 7 s (bands at 143 k-points) on 16 vCPUs (AMD EPYC).", "r²SCAN+SOC single point with band energies, 2 runs (14 atoms, 48 k-points): 6 s (bands at 10 k-points) and 23 s (with a search for the band edges over many further k-points) on 16 vCPUs (AMD EPYC).", "Together these used 21 vCPU-minutes."]}}